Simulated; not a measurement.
{"formula": "Am3O3S", "space_group": "R-3", "property": "magnetic ground state among collinear orders", "method": {"name": "r²SCAN", "program": "dft", "known_error": "On compounds of Ce, Yb and the actinides in our tests, it told rightly whether a magnet has a net moment or is an antiferromagnet in 29 of 41, and gave moments to 30 of 43 that have no magnetic order."}, "notes": ["The moments are spins alone, and a site's is that within a sphere whose radius is about 0.4 of its atom's shortest bond.", "The values with spin–orbit coupling rest on a further run, with no atom moved and the spins started along c. All the others leave it out.", "The polarisation is averaged over about 0.1 eV.", "Nearly all the compounds of Am from which the hull is built are copies of like elements' compounds, so a missing competing phase is likelier than usual.", "A partly filled 5f shell has several states in r²SCAN, and a calculation can end in one that is up to 0.1 eV per atom above the lowest, with another gap and another ranking of the magnetic orders. In our tests, r²SCAN's volumes for metals with moments on americium ran from 4 to 15% too large. In our tests against measurement, r²SCAN bound trivalent americium too weakly, by about 0.8 eV for each Am atom, and tetravalent by 0.4. So it can make americium divalent where it really isn't.", "The moments on americium are the spins alone, without the orbital moment. In trivalent americium, the usual kind, the orbital moment cancels the spin, so americium may really have no moment.", "Without a U, r²SCAN can turn an insulating oxide or halide with moments into a metal.", "r²SCAN can give a metal moments that are too large, or that the real one lacks, and can choose the wrong order."], "caution": "Some of these results are doubtful; see the notes after them.", "values": {"magnetic_order": "ferromagnetic", "kind_of_order_is_decided_in_this_method": true, "net_moment_μB_per_formula_unit": 19.0, "magnetisation_T": 1.62, "site_moments_μB": {"Am": 5.56, "O": -0.08, "S": -0.07}, "spin_polarisation_at_fermi_level_percent": 100, "whole_band_gap_of_the_insulating_spin_eV": 2.95, "with_spin_orbit": {"sizes_of_spin_moments_μB": {"Am": 5.36}, "net_spin_moment_μB_per_formula_unit": 18.51}, "without_it_on_the_same_k_points": {"sizes_of_spin_moments_μB": {"Am": 5.56}, "net_spin_moment_μB_per_formula_unit": 19.0}, "list_of_orders": [{"order": "parallel spins", "energy_meV_per_magnetic_atom": 0}, {"order": "spins opposed in all of the Am–Am pairs at 3.68 Å, all at 3.74 Å, none at 4.43 Å and none at 5.91 Å", "energy_meV_per_magnetic_atom": 19.4}, {"order": "spins opposed in 1/6 of the Am–Am pairs at 3.68 Å, 1/6 at 3.74 Å, 1/3 at 4.43 Å and 1/3 at 5.91 Å", "energy_meV_per_magnetic_atom": 33}, {"order": "spins opposed in all of the Am–Am pairs at 3.68 Å, all at 3.74 Å, all at 4.43 Å and all at 5.91 Å", "energy_meV_per_magnetic_atom": 34}]}, "structure": {"cell": {"a": 6.793, "c": 20.465}, "sites": [["Am", "18f", 0.0113, 0.3312, 0.2381], ["O", "18f", 0.0042, 0.3255, 0.1231], ["S", "6c", 0, 0, 0.3332]], "relaxed_in": "r²SCAN", "starting_structure": "a guess, made by putting other elements into another crystal's structure, with its cell estimated from like compounds, by learned potentials and a fit to DFT's volumes"}, "ground_state": {"method": "r²SCAN", "program": "dft", "energy_above_hull_meV_per_atom": 39}, "notes_on_the_results": {"notes": ["By their coarse meshes of k-points, the list's energies can be several meV off.", "The pairs that S bridges at over 140° are Am–S–Am at 5.91 Å (177°).", "This is the lowest state found from ten collinear starts. The list's distances and energies, per Am, are from rougher runs with fewer k-points, on the structure relaxed from parallel spins. With the two compared states relaxed and with the full k-points, the best other state lies 17.9 meV per Am higher. The list leaves out further states, from +34 up.", "It is a half-metal, with its gap in the minority spin. DFT can miss strong correlation in the 5f bands of americium, so the real states at the Fermi level may be quite different.", "Spin–orbit coupling takes the ground state's density of states at the Fermi level from 0.85 to 1.19 per eV per atom. So large a change may come from a sharp peak, and is then unreliable."]}}